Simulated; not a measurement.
{"material": "amorphous SiO₂/largely crystalline HfO₂ with an oxide layer of 50% Ge and 50% Mo", "family": "dipole layers between amorphous silica and largely crystalline hafnia", "design": {"dopant": "Mo", "codopant": "Ge", "share": 50}, "added_cations_1e14_per_cm2": {"Ge": 3.63, "Mo": 3.63}, "method": "Learned potentials made this structure. NEP89 quenched the two films, and PET-MAD relaxed them, and then, with every mass set to 25 u, melted the middle of the stack at 5000 K, held it at 3200 K for 4.5 ps, cooled it to 1400 K in 9 ps and then to 100 K, and relaxed it. r²SCAN at 500 eV (PAW, Γ point, dipole correction) then relaxed it for up to 12 steps, towards 0.12 eV/Å. Atoms tagged 0 stayed where the potentials put them, and those tagged 2 moved as one body. The undoped stacks' and crystalline oxides' values were calculated beforehand in the DFT code, with the same PAW files. A threshold shift is the vacuum step of a blank, which is the same stack with a layer of HfO₂, less this stack's.", "check_against_measurements": "This method missed its check: for six elements, differences between mean shifts were 0.32 V off, where 0.25 was allowed and predicting no change gives 0.44. That supports a large change's direction, and not its size. The other quantities are unchecked. No measured shift was compared for Ge. No measured shift was compared for Mo.", "limits": "There is no silicon channel, gate metal or fixed charge, and the layer was put at the interface by hand. The potentials have no explicit long-range electrostatics. PET-MAD's energies favour large dipoles more than r²SCAN's do, so it probably exaggerates differences between layers. The slab's free faces can set its gap. The melt's height is fixed by an assumed volume for each oxide, which the added thickness mostly repeats.", "note": "This is one small glass. Its step scatters from glass to glass by 0.6 to 1.2 V, depending on the layer, so only the mean of many is a prediction. A state's shares are as the DFT code divides it among the atoms, and another division would give other shares.", "zero_of_the_shifts": "The blank only adds HfO₂ to HfO₂, which should shift nothing, yet its vacuum step lies 0.26 ± 0.05 V from that of the stack with no layer, for an unknown cause. So the zero of these shifts is unsure by about that much, and those from the blank were mostly more negative than the measured ones.", "threshold_shift_of_all_cells_V": {"mean": -0.362, "standard_error": 0.067, "cells": 127, "mean_from_the_stack_with_no_layer": -0.097}, "r2SCAN": {"vacuum_step_hafnia_less_silica_eV": -0.373, "slab_gap_eV": 1.933, "highest_filled_state_shares": {"O": 0.96, "Si": 0.0, "Hf": 0.04, "Ge": 0.0, "Mo": 0.0}, "lowest_empty_state_shares": {"O": 0.36, "Si": 0.02, "Hf": 0.0, "Ge": 0.01, "Mo": 0.61}, "threshold_shift_V": -1.044, "largest_force_left_eV_per_angstrom": 0.08, "dopants": {"Ge": {"effective_coordination_number": 3.99, "oxygen_bond_angstrom": 1.753, "share_of_its_oxygens_on_Si": 0.25, "share_of_its_oxygens_on_Hf": 0.44}, "Mo": {"effective_coordination_number": 4.03, "oxygen_bond_angstrom": 1.79, "share_of_its_oxygens_on_Si": 0.22, "share_of_its_oxygens_on_Hf": 0.33}}, "Si_O_Si_bridges": 43, "oxygens_on_one_Si": 10, "O_O_bonds": 0}, "structure_from_the_learned_potentials": {"cell_angstrom": [10.5, 10.5, 30.0], "elements": "O O O O O O Si O O O O O Si Si O O Si O O Si O O Si Si O O O Si O Si Si O O O O O Si O O O Si O O Si Si Si O Si Si Si Si Si O O Si Si O O O O O Si O O Si O O O O O O O Hf O Hf Hf O Hf Hf Hf O Hf O O O O O O O Hf Hf O Hf Hf O O O O Hf O O O Hf O O O O Hf O O O O O Hf O O O Hf Hf Hf O Hf O O O Hf Hf O O O O O O O O O O Hf Hf O O O Hf O O Ge Mo O O O O Mo O O O O O O O O O O Ge O Ge O Ge Mo O Mo O O", "tags": "1101110100001111010000111111010101100110101000101111100111111001100000012111212122221221212121112122112121121112211121111222212211221222212111221111111111111111111111111111", "positions_angstrom": [[7.15, 2.742, 11.698], [2.599, 0.185, 13.252], [5.738, 10.232, 6.292], [4.906, 2.66, 12.832], [3.815, 3.949, 17.532], [5.619, 9.622, 10.126], [6.43, 6.566, 7.521], [0.51, 6.329, 11.81], [1.25, 0.537, 7.405], [0.655, 1.933, 5.285], [3.642, 8.702, 6.731], [6.142, 5.999, 9.042], [3.552, 3.486, 13.018], [4.623, 6.01, 9.683], [10.068, 1.249, 9.043], [6.474, 6.152, 13.414], [0.728, 7.141, 7.922], [2.252, 2.249, 9.363], [9.621, 7.134, 5.375], [8.644, 1.46, 8.26], [10.139, 5.967, 7.679], [3.02, 0.403, 5.612], [2.517, 3.727, 10.027], [10.228, 1.218, 12.142], [7.376, 8.697, 12.004], [9.776, 2.567, 11.34], [9.815, 8.545, 11.343], [9.155, 9.044, 15.567], [0.461, 9.756, 5.18], [5.948, 9.38, 11.717], [0.999, 1.764, 8.442], [3.671, 4.685, 9.358], [2.16, 6.698, 7.269], [0.931, 7.46, 9.495], [5.16, 1.702, 10.28], [4.944, 6.432, 6.806], [1.363, 0.512, 5.789], [7.924, 2.535, 9.25], [8.883, 0.341, 12.128], [7.773, 0.113, 8.034], [4.531, 0.296, 9.718], [8.379, 9.39, 5.863], [2.611, 2.741, 14.09], [7.14, 9.61, 6.92], [4.124, 10.233, 6.67], [3.674, 7.267, 7.441], [10.116, 5.011, 15.784], [10.28, 2.947, 6.27], [0.673, 7.747, 11.053], [8.83, 9.241, 12.405], [2.2, 10.148, 11.774], [8.338, 3.117, 10.703], [9.093, 6.494, 13.725], [0.056, 8.493, 7.326], [9.87, 8.713, 5.873], [1.866, 1.3, 14.216], [0.883, 0.467, 11.305], [1.893, 8.557, 11.743], [2.807, 3.474, 11.585], [9.274, 9.1, 13.952], [2.75, 0.887, 18.411], [9.252, 5.818, 6.323], [8.962, 2.128, 6.808], [4.738, 6.061, 11.273], [5.802, 1.856, 11.788], [9.746, 4.379, 5.679], [3.961, 7.389, 9.036], [6.796, 8.162, 7.584], [7.65, 5.815, 6.728], [4.055, 0.388, 8.163], [0.745, 3.134, 7.585], [3.283, 10.442, 10.654], [5.141, 6.703, 23.29], [7.245, 0.601, 17.365], [0.852, 1.049, 17.456], [0.906, 7.559, 17.641], [5.14, 2.819, 24.763], [6.7, 2.615, 20.659], [3.39, 4.115, 24.393], [10.369, 2.645, 20.584], [1.641, 2.82, 24.766], [6.892, 9.366, 24.391], [10.391, 0.336, 23.005], [6.891, 2.866, 22.809], [0.919, 9.627, 18.113], [5.143, 8.072, 24.761], [5.14, 0.012, 24.815], [7.594, 8.752, 15.935], [3.389, 2.865, 22.808], [3.333, 9.546, 17.81], [3.391, 9.366, 24.391], [5.246, 1.369, 21.169], [6.888, 4.116, 24.393], [10.373, 6.015, 20.424], [8.532, 1.948, 21.162], [0.972, 3.035, 18.332], [3.391, 0.338, 23.001], [7.977, 3.305, 17.124], [8.639, 6.702, 23.291], [10.394, 8.116, 22.805], [2.702, 7.848, 18.693], [1.508, 6.756, 14.199], [10.391, 9.363, 24.392], [1.071, 4.332, 20.68], [3.392, 5.588, 23.004], [6.016, 5.531, 18.201], [3.641, 5.79, 19.852], [1.64, 6.702, 23.289], [1.577, 6.861, 21.178], [8.743, 9.647, 20.951], [7.075, 8.546, 18.782], [8.641, 8.071, 24.762], [8.64, 0.012, 24.82], [2.461, 4.262, 19.165], [9.21, 4.122, 19.591], [2.155, 6.052, 16.755], [10.392, 2.863, 22.811], [9.86, 4.078, 17.639], [0.095, 9.725, 20.137], [3.238, 7.982, 20.608], [8.532, 6.688, 21.116], [5.142, 1.452, 23.291], [3.392, 8.115, 22.806], [1.64, 5.261, 24.816], [5.14, 5.262, 24.818], [7.43, 8.296, 20.71], [1.641, 1.452, 23.293], [8.642, 2.821, 24.766], [10.177, 1.03, 19.248], [5.424, 7.218, 20.879], [8.637, 5.261, 24.819], [6.889, 5.588, 23.003], [10.27, 7.85, 19.424], [6.894, 8.116, 22.806], [1.64, 8.07, 24.76], [6.893, 0.34, 23.003], [1.642, 0.011, 24.819], [3.313, 0.948, 20.416], [10.39, 4.116, 24.395], [10.077, 2.363, 16.432], [3.456, 2.888, 19.946], [5.058, 9.44, 16.914], [8.643, 1.453, 23.294], [10.388, 5.588, 23.005], [10.077, 7.881, 16.182], [2.732, 7.051, 15.479], [4.908, 6.566, 13.09], [9.549, 0.02, 16.239], [6.033, 2.588, 18.672], [4.321, 7.137, 14.782], [3.848, 5.005, 13.478], [8.304, 1.653, 16.299], [0.407, 5.681, 18.454], [0.145, 4.259, 13.054], [1.485, 1.518, 21.177], [2.357, 8.59, 16.223], [6.131, 4.475, 20.761], [1.058, 4.447, 9.995], [1.963, 9.576, 20.83], [1.893, 0.878, 15.753], [7.755, 1.676, 14.723], [8.802, 4.689, 10.717], [10.463, 4.726, 11.312], [5.776, 3.464, 15.806], [6.718, 9.371, 17.306], [0.338, 1.475, 13.617], [5.374, 5.719, 19.877], [5.558, 3.83, 17.442], [4.232, 9.637, 19.732], [10.49, 5.707, 14.191], [4.9, 8.368, 12.456], [5.967, 0.359, 12.384]]}, "structure_after_r2SCAN": {"cell_angstrom": [10.5, 10.5, 30.0], "elements": "O O O O O O Si O O O O O Si Si O O Si O O Si O O Si Si O O O Si O Si Si O O O O O Si O O O Si O O Si Si Si O Si Si Si Si Si O O Si Si O O O O O Si O O Si O O O O O O O Hf O Hf Hf O Hf Hf Hf O Hf O O O O O O O Hf Hf O Hf Hf O O O O Hf O O O Hf O O O O Hf O O O O O Hf O O O Hf Hf Hf O Hf O O O Hf Hf O O O O O O O O O O Hf Hf O O O Hf O O Ge Mo O O O O Mo O O O O O O O O O O Ge O Ge O Ge Mo O Mo O O", "tags": "1101110100001111010000111111010101100110101000101111100111111001100000012111212122221221212121112122112121121112211121111222212211221222212111221111111111111111111111111111", "positions_angstrom": [[7.074, 2.797, 11.654], [2.486, 0.241, 13.27], [5.738, 10.232, 6.292], [4.858, 2.815, 12.845], [3.466, 4.056, 17.536], [5.556, 9.711, 10.148], [6.43, 6.566, 7.521], [0.355, 6.391, 11.758], [1.25, 0.537, 7.405], [0.655, 1.933, 5.285], [3.642, 8.702, 6.731], [6.142, 5.999, 9.042], [3.452, 3.558, 13.042], [4.624, 6.022, 9.705], [10.065, 1.254, 9.038], [6.266, 6.27, 13.565], [0.728, 7.141, 7.922], [2.235, 2.272, 9.365], [9.621, 7.134, 5.375], [8.644, 1.46, 8.26], [10.139, 5.967, 7.679], [3.02, 0.403, 5.612], [2.474, 3.749, 10.055], [10.151, 1.29, 12.121], [7.267, 8.783, 12.004], [9.714, 2.642, 11.31], [9.706, 8.626, 11.293], [8.911, 9.155, 15.529], [0.461, 9.756, 5.18], [5.842, 9.468, 11.745], [0.999, 1.764, 8.442], [3.654, 4.7, 9.414], [2.16, 6.698, 7.269], [0.904, 7.505, 9.486], [5.025, 1.777, 10.313], [4.944, 6.432, 6.806], [1.363, 0.512, 5.789], [7.894, 2.536, 9.221], [8.798, 0.424, 12.078], [7.773, 0.113, 8.034], [4.448, 0.354, 9.74], [8.379, 9.39, 5.863], [2.548, 2.783, 14.123], [7.14, 9.61, 6.92], [4.124, 10.233, 6.67], [3.674, 7.267, 7.441], [9.82, 5.155, 15.754], [10.28, 2.947, 6.27], [0.564, 7.81, 11.029], [8.729, 9.324, 12.367], [2.11, 10.198, 11.787], [8.265, 3.166, 10.664], [8.865, 6.597, 13.607], [0.056, 8.493, 7.326], [9.87, 8.713, 5.873], [1.75, 1.368, 14.231], [0.812, 0.537, 11.3], [1.77, 8.613, 11.754], [2.704, 3.459, 11.614], [9.133, 9.197, 13.921], [2.429, 0.989, 18.412], [9.252, 5.818, 6.323], [8.962, 2.128, 6.808], [4.75, 6.124, 11.29], [5.706, 1.948, 11.805], [9.746, 4.379, 5.679], [3.961, 7.389, 9.036], [6.796, 8.162, 7.584], [7.65, 5.815, 6.728], [4.055, 0.388, 8.163], [0.745, 3.134, 7.585], [3.188, 10.456, 10.647], [4.765, 6.843, 23.268], [6.944, 0.672, 17.273], [0.559, 1.148, 17.445], [0.617, 7.653, 17.621], [4.764, 2.959, 24.741], [6.331, 2.743, 20.647], [3.015, 4.255, 24.371], [10.018, 2.752, 20.559], [1.265, 2.959, 24.743], [6.516, 9.506, 24.368], [10.015, 0.476, 22.982], [6.515, 3.005, 22.786], [0.608, 9.721, 18.089], [4.767, 8.211, 24.739], [4.765, 0.151, 24.793], [7.338, 8.854, 15.857], [3.013, 3.004, 22.786], [3.049, 9.663, 17.806], [3.015, 9.505, 24.368], [4.895, 1.482, 21.155], [6.513, 4.255, 24.371], [10.014, 6.12, 20.394], [8.166, 2.085, 21.121], [0.654, 3.125, 18.352], [3.015, 0.477, 22.979], [7.699, 3.401, 17.115], [8.263, 6.841, 23.269], [10.018, 8.255, 22.782], [2.396, 7.958, 18.661], [1.218, 6.923, 14.138], [10.015, 9.503, 24.37], [0.725, 4.442, 20.696], [3.016, 5.728, 22.982], [5.655, 5.681, 18.19], [3.292, 5.904, 19.847], [1.264, 6.841, 23.266], [1.21, 6.987, 21.148], [8.397, 9.763, 20.903], [6.788, 8.637, 18.724], [8.265, 8.21, 24.74], [8.264, 0.152, 24.798], [2.12, 4.369, 19.198], [8.907, 4.279, 19.546], [1.864, 6.172, 16.663], [10.016, 3.003, 22.789], [9.583, 4.189, 17.602], [-0.26, 9.814, 20.089], [2.874, 8.091, 20.595], [8.176, 6.828, 21.088], [4.766, 1.592, 23.268], [3.016, 8.254, 22.784], [1.265, 5.401, 24.794], [4.764, 5.401, 24.795], [7.073, 8.426, 20.683], [1.265, 1.591, 23.27], [8.266, 2.96, 24.744], [9.836, 1.124, 19.206], [5.071, 7.36, 20.846], [8.261, 5.401, 24.797], [6.514, 5.727, 22.981], [9.924, 7.931, 19.362], [6.518, 8.256, 22.783], [1.264, 8.209, 24.738], [6.517, 0.479, 22.981], [1.266, 0.15, 24.796], [2.961, 1.055, 20.419], [10.014, 4.255, 24.373], [9.812, 2.474, 16.403], [3.128, 2.99, 19.949], [4.767, 9.492, 16.889], [8.267, 1.592, 23.272], [10.013, 5.727, 22.983], [9.807, 7.972, 16.14], [2.428, 7.217, 15.426], [4.73, 6.672, 13.112], [9.279, 0.13, 16.192], [5.709, 2.722, 18.648], [4.013, 7.286, 14.721], [3.647, 5.111, 13.435], [8.026, 1.772, 16.278], [0.188, 5.761, 18.442], [-0.01, 4.358, 13.059], [1.12, 1.635, 21.156], [2.066, 8.731, 16.2], [5.794, 4.616, 20.728], [1.02, 4.483, 10.009], [1.61, 9.697, 20.778], [1.677, 0.959, 15.77], [7.478, 1.84, 14.702], [8.726, 4.734, 10.652], [10.376, 4.764, 11.294], [5.473, 3.708, 15.796], [6.438, 9.441, 17.235], [0.244, 1.573, 13.591], [5.025, 5.86, 19.864], [5.209, 3.984, 17.443], [3.902, 9.75, 19.737], [10.239, 5.824, 14.162], [4.77, 8.469, 12.451], [5.842, 0.451, 12.414]]}, "run_times": ["melt and quench of 2 cells with the learned potential PET-MAD, 64 runs (172 atoms): 2,213 to 8,244 s each on 4 vCPUs (AMD EPYC, Intel Xeon).", "r²SCAN relaxation, 128 runs (172 atoms): 115 to 1,035 s each on 16 vCPUs (AMD EPYC, Intel Xeon).", "HSE06 single point, 4 runs (172 atoms): 483 to 725 s each on 16 vCPUs (AMD EPYC, Intel Xeon)."]}